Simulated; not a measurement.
{"material": "amorphous Si₁₇Se₈₃", "family": "chalcogenide glasses", "design": {"Ge": 0, "As": 0, "Sb": 0, "Si": 17, "Ga": 0, "chalcogens": {"Se": 100}}, "nominal_atomic_percent": {"Si": 17, "Se": 83.0}, "method": "A learned potential (a NEP fitted to r²SCAN-D3) cooled 16 melts of about 400 atoms from 1400 K at 0.5 K/ps in LAMMPS. The melts were cooled under 0.1 GPa, which was then released. The densities and neighbours are the potential's, at 300 K, over the 16 that stayed amorphous. The mean coordination counts an atom's neighbours, which lie within 1.18 times the sum of the covalent radii. The neighbours are counted in the same way. The rest are means over small cells, which the potential quenched faster. r²SCAN-D3 in the DFT code relaxed the atoms without spin, in a cell whose volume the potential had set, and HSE06 was run on the result. A gap lies between a cell's highest filled and lowest empty levels at Γ. The gap without tail states leaves about four orbitals per hundred atoms out of each band. The formation energy is from the elements' crystals, with no correction. The quench is many orders of magnitude faster than any real melt's, and the glass has no hydrogen or pores, so a deposited film may be denser or lighter. This composition may crystallise or unmix when it is really melted. In tests r²SCAN-D3 lowered the potential's resting cells by 20 to 75 meV/atom, so the potential's structures are approximate.", "check_against_measurements": {"summary": "This method's density was compared with 44 bulk chalcogenide glasses. It was 5% low on average and 12% low at worst, and a change between any two was off by 4.4% (root mean square). Between like glasses of one series it did no better than keeping the volume of an atom constant. The error follows the composition, for a reason that is unchecked. Ge–As–Se glasses with at most 25% Ge and at least 60% Se were 6 to 10% too light and GeS₂ 12%, while selenides with 33 to 40% Ge were within 2%, glasses with Ga within about 3%, and tellurides 0 to 5% too light. The number density is the same quantity over the known mean mass, so it has the same errors. No deposited film was compared, and nor was any gap, formation energy or coordination number.", "properties": {"density": {"bar": "met", "least_change_taken_as_resolved": "13%"}, "number density": {"bar": "met", "least_change_taken_as_resolved": "13%"}}}, "density_g_per_cm3": {"mean": 3.599, "standard_error": 0.01}, "atoms_per_nm3": {"mean": 30.817, "standard_error": 0.084}, "mean_coordination": {"mean": 2.342, "standard_error": 0.001}, "formation_energy_ev_per_atom": {"mean": -0.166, "standard_error": 0.003}, "r2scan_gap_ev": {"mean": 1.204, "standard_error": 0.107}, "r2scan_gap_without_tail_states_ev": {"mean": 1.882, "standard_error": 0.034}, "hse06_gap_ev": {"mean": 1.778, "standard_error": 0.147}, "hse06_gap_without_tail_states_ev": {"mean": 2.531, "standard_error": 0.035}, "each_glass_density_g_per_cm3": [3.566, 3.639, 3.532, 3.583, 3.617, 3.589, 3.629, 3.612, 3.575, 3.556, 3.576, 3.598, 3.671, 3.562, 3.603, 3.668], "neighbours": {"Si": {"Se": {"number": 4.0, "distance_angstrom": 2.294}}, "Se": {"Si": {"number": 0.819, "distance_angstrom": 2.294}, "Se": {"number": 1.183, "distance_angstrom": 2.372}}}, "small_cells": {"asked": 6, "relaxed": 6, "with_hse06": 6, "whose_relaxation_ended_early": 0, "with_crystalline_order": 0}, "run_times": ["a learned potential's quench at 0.5 K/ps in LAMMPS, 4 melts to a run, 4 runs (400 atoms): 3,689 to 3,974 s each on 4 vCPUs (Intel Xeon).", "a learned potential's quench of 6 small cells in LAMMPS (81 atoms): 253 s on 4 vCPUs (AMD EPYC).", "r²SCAN-D3 relaxation, 6 runs (78 to 82 atoms): 225 to 596 s each on 16 vCPUs (AMD EPYC, Intel Xeon).", "r²SCAN-D3 single point, 6 runs (78 to 82 atoms): 9 to 38 s each on 16 vCPUs (AMD EPYC, Intel Xeon).", "HSE06 single point, 6 runs (78 to 82 atoms): 23 to 60 s each on 16 vCPUs (AMD EPYC, Intel Xeon)."]}